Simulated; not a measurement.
{"step": "MoCl5* + SiH3* → MoCl4* + SiH3Cl*", "face": "Mo(321)", "about": "Part of a network of reactions for the thermal atomic layer deposition of Mo on itself. The slab was cut from the crystal at rev-vdW-DF2's lattice (a = 3.149 Å), and is 8.2 Å thick, with its lowest 45% of atoms held. It has narrow (110) terraces, between close-packed steps. In rev-vdW-DF2's tests of this slab with Cl, CO and an adatom, a finer k-mesh than the energies' moved an energy of adsorption by up to 0.02 eV (0.9%), a wider cell (where the site was the same) by 0.010 eV (0.5%), and more held layers by 0.007 eV (0.4%), where the percentages are of those energies' mean size.", "method": "Plane-wave PAW DFT in our DFT code. rev-vdW-DF2 made the structures and vibrations, from starts that learned potentials proposed, and r²SCAN+rVV10, optB88-vdW and RPBE are single points on those structures. optB88-vdW is close kin to rev-vdW-DF2, so their agreement shows little, and RPBE has no dispersion, so it binds large fragments too weakly. A star marks what is adsorbed. Each fragment is alone in its cell on a clean face, where a film that grows is crowded and rough. Energies are electronic, with no zero-point energy unless they say so. The slab is Mo66, with its lowest 30 atoms held, in a cell of 1.11 nm² by 25 Å, with a dipole correction. Its k-mesh is 2×2 shifted for structures and 3×3 for energies, which are extrapolated from a Gaussian smearing of 0.2 eV. Each energy had a search for lower electronic states. rev-vdW-DF2's also tested for a magnet, and the other methods have spin only where it found one. Reactants and products are each at their lowest found, and apart, from runs that aren't among those timed here. For a metal complex that any cycle doses, a whole silane, H2, O2, O3 and N2O, that is only among the forms in which it lands from the gas.", "search": "The learned potential PET-MAD began 36 scans and 80 guesses with the bonds half made, and refined the lowest.", "known_errors": ["Against 9 binding energies of H, O and small molecules on Ru, Rh and Ir, derived from measurements, the mean absolute error was 0.33 eV (29% of the mean size) in rev-vdW-DF2, 0.49 (43%) in r²SCAN+rVV10, 0.33 (29%) in optB88-vdW and 0.29 (25%) in RPBE. In rev-vdW-DF2, all of them were too strong. RPBE's error is mostly that of NH₃ and two alkanes, which it binds too weakly or not at all. In rev-vdW-DF2, 7 differences between them of over 0.2 eV (0.61 on average) were 25% off, and 100% had the right sign. So rev-vdW-DF2 missed our pass mark (0.2 eV and 25%, with differences under 50% off and 85% right in sign). Trends between faces are barely tested. No measured case had a halogen, a precursor or a large ligand, or was on Mo or a compound.", "In all 26 whole reactions that were checked against tabulated enthalpies (of metal halides, carbonyls and RuO₄), all four methods put the way from the gaseous precursor to the film too far uphill, by a mean 1.6 to 1.9 eV a molecule (47% to 57% of the mean size). Their spread doesn't show this error, and how it's shared among the steps is unknown.", "A random 162 steps were searched again on PET-MAD alone, about three times as hard and from another seed. In rev-vdW-DF2 its top was over 0.1 eV lower (about 14% of a typical barrier) in 24, and that much higher in 11. Only 10 of the lower ones were converged saddles that lead to the products, and those were at most 0.5 eV lower.", "As a test of the program alone, VASP made r²SCAN+rVV10 single points on the same structures for 1099 steps of smaller fragments without spin. Its barriers differed from our DFT code's by a mean 0.004 eV (0.6% of their mean size), and by at most 0.03."], "outcome": "Its barrier is unknown, which doesn't show that the step is slow. The search with the potential found no path from these reactants to these products.", "reaction_energy_eV": {"rev-vdW-DF2": 0.66, "r²SCAN+rVV10": 0.72, "optB88-vdW": 0.55, "RPBE": 0.56, "range": "0.17 eV, 27% of their mean size (0.17 eV without RPBE)", "signs": "agree"}, "run_times": ["a search for a fragment's poses with the learned potential PET-MAD (72 atoms): 1,555 s on 16 vCPUs (AMD EPYC).", "a search for a step's saddles with the learned potential PET-MAD (76 atoms): 1,547 s on 16 vCPUs (Intel Xeon)."]}